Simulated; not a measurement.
{"formula": "K3(B12H12)Br", "space_group": "R-3m", "property": "relaxed structure and formation energy", "method": {"name": "r²SCAN", "program": "dft", "known_error": "On compounds other than oxides and halides in our tests, it missed measured formation enthalpies by 0.06 eV per atom and volumes by 1.6% on average. Its competing phases and elements may have used one too. Put on one zero, their energies agreed within 0.13 meV per atom in nine of ten, but about one magnetic run in fifty ended in another state."}, "notes": ["A learned potential took the relaxation's first steps, and DFT finished it. No distortion of lower symmetry was looked for, except any that an order of spins or orbitals brings, so the crystal may be unstable against one.", "The hull is built from a list of measured and predicted phases of these elements, in the same method. Most of those were relaxed by a learned potential and then loosely by DFT, which in a few left the potential's cell as it was.", "The formation energy leaves out zero-point energy, which matters with so much hydrogen.", "A label such as B1 counts that element's sites, in the structure's order.", "Our list of phases has no other structure of this formula, so none was compared.", "The gap in r²SCAN is typically 20 to 30% too narrow, by our tests."], "structure": {"cell": {"a": 9.975, "c": 11.077}, "sites": [["K", "9d", 0.5, 0, 0.5], ["B", "18h", 0.0591, 0.9409, 0.379], ["B", "18h", 0.0959, 0.9041, 0.5289], ["H", "18h", 0.1006, 0.8994, 0.293], ["H", "18h", 0.1638, 0.8362, 0.5513], ["Br", "3a", 0, 0, 0]], "relaxed_in": "r²SCAN", "before_relaxation": {"source": "a calculated one from the Materials Project", "space_group": "R-3m", "cell": {"a": 10.197, "c": 11.116}, "sites": [["K", "9d", 0.5, 0, 0.5], ["B", "18h", 0.058, 0.942, 0.3791], ["B", "18h", 0.0941, 0.9059, 0.5288], ["H", "18h", 0.0988, 0.9012, 0.2927], ["H", "18h", 0.1609, 0.8391, 0.5506], ["Br", "3a", 0, 0, 0]]}}, "values": {"formation_energy_eV_per_atom": -0.518, "energy_above_hull_meV_per_atom": 4, "cohesive_energy_eV_per_atom": 4.31, "band_gap_eV": 5.5, "gap_is_direct": false, "least_direct_gap_eV": 5.58, "density_g_per_cm3": 1.77, "volume_Å3_per_atom": 11.36, "magnetic_order": "none", "dimensions_of_bonding": 3, "is_polar": false, "nearest_neighbours_Å": {"B–H": 1.19, "K–H": 2.88, "H–Br": 3.2}, "neighbours": {"K": "10 H (4 at 2.88, 4 at 2.96 and 2 at 3.12 Å) and 2 Br at 3.42 Å (Br–K–Br 180°)", "B1": "1 H at 1.19 Å and 5 B (4 at 1.77 and 1 at 1.78 Å)", "B2": "1 H at 1.20 Å and 5 B (2 at 1.77 and 3 at 1.78 Å)", "H1": "1 B at 1.19 Å and 2 K at 2.88 Å", "H2": "1 B at 1.20 Å and 3 K (2 at 2.96 and 1 at 3.12 Å)", "Br": "6 H at 3.20 Å and 6 K at 3.42 Å"}, "shortest_distances_of_other_pairs_Å": {"K–B": 3.45}, "lowest_mixture_of_other_formulas": [{"formula": "K2B12H12", "space_group": "Fm-3", "share_of_atoms": 0.929, "formation_energy_eV_per_atom": -0.409, "structure_is_from": "the Materials Project"}, {"formula": "KBr", "space_group": "Fm-3m", "share_of_atoms": 0.071, "formation_energy_eV_per_atom": -1.988, "structure_is_from": "the Materials Project"}], "energy_above_that_mixture_meV_per_atom": 4}, "notes_on_the_results": {"notes": ["The formation energy is relative to bcc K, α-rhombohedral B, H₂ molecules and solid Br₂.", "The relaxed crystal is itself among the listed phases, one from the Materials Project, and the Materials Project or the COD lists a sample in its space group.", "No moments survive from a start with parallel spins.", "The band gap is indirect, from the zone-boundary point k = (0.5, 0, 0.5) to Γ. The least direct gap lies at Γ. Here k is in the reciprocal axes of the conventional cell."]}, "run_times": {"relaxation_and_ground_state": ["The learned potential PET-MAD, first guess at the structure, which DFT may not use (28 atoms): 13 s on 4 vCPUs (Intel Xeon).", "r²SCAN single point (28 atoms, 54 k-points, spin-polarised): 19 s on 4 vCPUs (AMD EPYC).", "r²SCAN relaxation, 2 runs (28 atoms): 7 s (128 k-points, 2 steps) and 9 s (54 k-points, 7 steps) on 16 vCPUs (AMD EPYC).", "r²SCAN single point with band energies, 2 runs (28 atoms, 32 k-points): 7 s (bands at 42 k-points) and 9 s (bands at 21 k-points) on 16 vCPUs (AMD EPYC).", "Together these used 11 vCPU-minutes."]}}